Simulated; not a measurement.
{"material": "NiBi₂ on Ge(001)", "family": "metallic compounds on silicon and germanium", "design": {"semiconductor": "Ge", "face": "(001)", "contact": "NiBi2"}, "name": "NiBi₂ on Ge(001)", "semiconductor": "Ge", "semiconductor_face": "(001)", "contact": "NiBi2", "contact_structure": "relaxed from COD 4003075", "contact_space_group": "C2/m", "spin": "none, so any magnetic order is left out", "terminating_element": null, "segregated_element": null, "method": "Periodic cells of alternating semiconductor and contact, each with two interfaces and its own orientation of the contact, which takes the strain. The learned potential PET-MAD chose each cell's endings and arrangement. Our DFT code then relaxed all but the semiconductor's middle in r²SCAN (PAW, 480 eV). A barrier joins r²SCAN's Fermi level to the bulk's HSE06 band edges through the electrostatic potential in that middle, with spin–orbit coupling in the valence edge. It and the interface energy are means of the cell's two interfaces. The interface energy is against the bulk semiconductor and the strained contact, whose strain energy is the learned potential's, at the chemical potentials given, which are in the middle of any range that is left free, and against the pure element for any added atoms. That with no reservoir has each cell at the potentials that favour it least, of those that the two crystals allow. A relaxation has settled once its forces are under 0.12 eV/Å and the next step promises under 0.03 eV, or once they are under 0.35 eV/Å and two steps have gained under 0.03 eV.", "check_against_measurements": {"summary": "This method failed its comparison with measurements on such contacts. Against published barriers of 12 compound contacts on Si and Ge, half of them sputtered nitrides and most with one reading, it was 0.30 eV off (root mean square). The difference between two contacts was 0.36 eV off, which is worse than the 0.26 eV of predicting none, and had the right sign in only 7 of 18 pairs that differ by 0.2 eV or more. Three of the nitrides, including the worst miss, had an amorphous layer at the interface, which the calculation lacks, but it fails without them too. SiGe and interface energies are unchecked. So these values are this method's, and aren't known to be a real contact's.", "properties": {}}, "known_limit": "In the comparison with measurements, six of the seven contacts on Ge whose electron barriers were calculated under 0.35 eV measure 0.49 to 0.60 eV. So a low calculated electron barrier on Ge, or a high one for holes, is probably not a real contact's.", "notes": ["every interface is clean and at 0 K; the search lets the outer 3 to 4 Å of each crystal mix, which for a reactive metal can take up most or all of the contact, as that may be only 11 Å thick", "the search is short and can miss the lowest arrangement, and the barriers have no image lowering or band bending", "the k-mesh is shifted to leave out the zone's centre, so states at a band's very edge aren't sampled; a negative barrier means that the Fermi level lies in the band, and its size is rough", "VASP supplied the band edges' small steps from the k-mesh to the true extrema, and the spin–orbit shift"], "caution": "Some of these results are doubtful; see the notes after them.", "electron_barrier_eV": 0.59, "hole_barrier_eV": 0.07, "hse06_band_gap_eV": 0.65, "interface_energy_J_per_m2": 0.51, "interface_energy_with_no_reservoir_J_per_m2": 0.51, "values_are": "means over the cells", "cells_without_a_result": 0, "barrier_standard_error_eV": 0.07, "barrier_standard_error_is": "from the 0.14 eV by which such a contact's cells usually scatter", "chemical_potentials_against_the_elements_eV": {"Ge": 0.0, "Ni": 0.02, "Bi": 0.02}, "cells": [{"contact_face": "(100)", "contact_strains_percent": [2.1, -6.8], "area_angstrom2": 64.4, "formula": "Bi32Ge68Ni12", "electron_barrier_eV": 0.5, "hole_barrier_eV": 0.16, "interface_energy_J_per_m2": 0.42, "k_mesh": [6, 2, 1], "largest_force_eV_per_angstrom": 0.069, "relaxation_settled": true, "thickest_mixed_layer_angstrom": 0.0, "contact_atoms": 44, "contact_atoms_over_3.6_angstrom_from_the_semiconductors": 36, "structure_from_the_learned_potential": {"lattice_angstrom": [[4.013, 4.013, 0.0], [-8.027, 8.027, 0.0], [-0.456, 3.509, 43.791]], "species": ["Bi", "Bi", "Bi", "Bi", "Ge", "Ge", "Ge", "Ge", "Ge", "Ge", "Ge", "Ge", "Ge", "Ge", "Ge", "Ge", "Ge", "Ge", "Ge", "Ge", "Ge", "Ge", "Ge", "Ge", "Ge", "Ge", "Ge", "Ge", "Ge", "Ge", "Ge", "Ge", "Ge", "Ge", "Ge", "Ge", "Ge", "Ge", "Ge", "Ge", "Ge", "Ge", "Ge", "Ge", "Ge", "Ge", "Ge", "Ge", "Ge", "Ge", "Ge", "Ge", "Ge", "Ge", "Ge", "Ge", "Ge", "Ge", "Ge", "Ge", "Ge", "Ge", "Ge", "Ge", "Ge", "Ge", "Ge", "Ge", "Ge", "Ge", "Ge", "Ge", "Bi", "Bi", "Bi", "Bi", "Bi", "Bi", "Bi", "Bi", "Bi", "Bi", "Ni", "Ni", "Ni", "Ni", "Ni", "Ni", "Bi", "Bi", "Bi", "Bi", "Bi", "Bi", "Bi", "Bi", "Bi", "Bi", "Bi", "Bi", "Ni", "Ni", "Ni", "Ni", "Ni", "Ni", "Bi", "Bi", "Bi", "Bi", "Bi", "Bi"], "cartesian_positions_angstrom": [[-0.424, 8.021, -13.213], [3.599, 4.012, -13.202], [0.449, 4.02, -13.204], [-3.567, 8.04, -13.209], [-4.003, 6.025, -11.412], [0.013, 2.012, -11.402], [0.006, 6.026, -11.396], [-4.0, 10.04, -11.391], [-6.004, 6.104, -9.962], [-1.996, 2.088, -9.964], [-2.004, 5.952, -9.964], [-6.01, 9.967, -9.96], [-1.999, 8.034, -8.593], [2.012, 4.021, -8.59], [-2.002, 4.02, -8.472], [-6.013, 8.034, -8.469], [0.031, 4.017, -7.104], [-3.979, 8.033, -7.105], [3.991, 4.017, -7.105], [-0.022, 8.03, -7.105], [0.001, 2.009, -5.68], [0.0, 6.024, -5.679], [-4.013, 6.024, -5.681], [-4.013, 10.037, -5.679], [-2.007, 10.033, -4.257], [2.007, 2.007, -4.257], [2.007, 6.02, -4.257], [-2.007, 6.02, -4.257], [-6.02, 8.027, -2.838], [2.007, 4.013, -2.838], [-2.007, 4.013, -2.838], [-2.007, 8.027, -2.838], [0.0, 8.027, -1.419], [-4.013, 8.027, -1.419], [4.013, 4.013, -1.419], [0.0, 4.013, -1.419], [-4.013, 6.02, 0.0], [-4.013, 10.033, 0.0], [0.0, 2.007, 0.0], [0.0, 6.02, 0.0], [2.007, 6.02, 1.419], [-2.007, 6.02, 1.419], [-2.007, 10.033, 1.419], [2.007, 2.007, 1.419], [-2.007, 4.013, 2.838], [-2.007, 8.027, 2.838], [-6.02, 8.027, 2.838], [2.007, 4.013, 2.838], [4.013, 4.013, 4.257], [0.0, 4.013, 4.257], [0.0, 8.027, 4.257], [-4.013, 8.027, 4.257], [-0.005, 2.006, 5.68], [-0.004, 6.02, 5.681], [-4.017, 6.02, 5.68], [-4.017, 10.033, 5.681], [-2.012, 2.032, 7.106], [-2.013, 5.991, 7.106], [-6.027, 10.002, 7.105], [-6.024, 6.047, 7.106], [1.998, 4.009, 8.47], [-2.016, 8.026, 8.471], [-2.017, 4.011, 8.593], [-6.028, 8.024, 8.595], [3.928, 3.998, 9.963], [-0.086, 8.019, 9.964], [0.065, 4.005, 9.962], [-3.946, 8.027, 9.964], [-0.01, 1.994, 11.394], [-4.029, 6.018, 11.396], [-0.006, 6.01, 11.404], [-4.018, 10.026, 11.414], [-2.02, 5.573, 13.203], [-2.011, 2.427, 13.206], [-6.034, 9.592, 13.214], [-6.021, 6.453, 13.217], [1.189, 4.485, 16.525], [-1.437, 7.23, 16.53], [-4.138, 9.876, 16.549], [0.589, 1.226, 17.286], [-2.07, 3.91, 17.276], [-4.744, 6.594, 17.267], [2.72, 3.366, 18.434], [0.058, 6.026, 18.416], [-2.626, 8.722, 18.432], [-5.235, 8.779, 18.721], [0.115, 3.421, 18.734], [-2.544, 6.114, 18.696], [-3.065, 10.95, 19.775], [2.281, 5.597, 19.772], [-0.386, 8.27, 19.752], [1.632, 2.26, 20.63], [-1.049, 4.946, 20.618], [-3.714, 7.609, 20.616], [3.24, 4.033, 23.159], [0.554, 6.714, 23.164], [-2.112, 9.383, 23.167], [-0.091, 3.384, 24.022], [-2.765, 6.053, 24.03], [-5.446, 8.734, 24.02], [2.08, 5.554, 25.052], [-0.608, 8.216, 25.084], [-3.278, 10.9, 25.07], [2.141, 2.948, 25.361], [-0.521, 5.61, 25.368], [-3.213, 8.29, 25.351], [0.257, 1.059, 26.508], [-2.42, 3.727, 26.51], [-5.103, 6.397, 26.519], [1.016, 4.482, 27.262], [-1.722, 7.106, 27.252], [-4.376, 9.791, 27.24]]}, "structure_relaxed_in_r2scan": {"lattice_angstrom": [[4.013, 4.013, 0.0], [-8.027, 8.027, 0.0], [-0.401, 3.56, 43.554]], "species": ["Bi", "Bi", "Bi", "Bi", "Ge", "Ge", "Ge", "Ge", "Ge", "Ge", "Ge", "Ge", "Ge", "Ge", "Ge", "Ge", "Ge", "Ge", "Ge", "Ge", "Ge", "Ge", "Ge", "Ge", "Ge", "Ge", "Ge", "Ge", "Ge", "Ge", "Ge", "Ge", "Ge", "Ge", "Ge", "Ge", "Ge", "Ge", "Ge", "Ge", "Ge", "Ge", "Ge", "Ge", "Ge", "Ge", "Ge", "Ge", "Ge", "Ge", "Ge", "Ge", "Ge", "Ge", "Ge", "Ge", "Ge", "Ge", "Ge", "Ge", "Ge", "Ge", "Ge", "Ge", "Ge", "Ge", "Ge", "Ge", "Ge", "Ge", "Ge", "Ge", "Bi", "Bi", "Bi", "Bi", "Bi", "Bi", "Bi", "Bi", "Bi", "Bi", "Ni", "Ni", "Ni", "Ni", "Ni", "Ni", "Bi", "Bi", "Bi", "Bi", "Bi", "Bi", "Bi", "Bi", "Bi", "Bi", "Bi", "Bi", "Ni", "Ni", "Ni", "Ni", "Ni", "Ni", "Bi", "Bi", "Bi", "Bi", "Bi", "Bi"], "cartesian_positions_angstrom": [[-0.43, 8.02, -13.178], [3.59, 4.006, -13.164], [0.48, 4.024, -13.17], [-3.548, 8.047, -13.178], [-4.009, 6.026, -11.391], [0.004, 2.01, -11.38], [0.001, 6.025, -11.363], [-4.005, 10.036, -11.354], [-6.006, 6.1, -9.953], [-2.0, 2.085, -9.955], [-2.011, 5.95, -9.956], [-6.021, 9.964, -9.953], [-2.002, 8.03, -8.595], [2.011, 4.018, -8.593], [-2.005, 4.018, -8.462], [-6.016, 8.031, -8.46], [0.031, 4.017, -7.106], [-3.98, 8.032, -7.104], [3.988, 4.015, -7.105], [-0.026, 8.027, -7.105], [0.0, 2.009, -5.682], [0.001, 6.022, -5.68], [-4.013, 6.022, -5.682], [-4.012, 10.036, -5.68], [-2.007, 10.033, -4.257], [2.007, 2.007, -4.257], [2.007, 6.02, -4.257], [-2.007, 6.02, -4.257], [-6.02, 8.027, -2.838], [2.007, 4.013, -2.838], [-2.007, 4.013, -2.838], [-2.007, 8.027, -2.838], [0.0, 8.027, -1.419], [-4.013, 8.027, -1.419], [4.013, 4.013, -1.419], [0.0, 4.013, -1.419], [-4.013, 6.02, 0.0], [-4.013, 10.033, 0.0], [0.0, 2.007, 0.0], [0.0, 6.02, 0.0], [2.007, 6.02, 1.419], [-2.007, 6.02, 1.419], [-2.007, 10.033, 1.419], [2.007, 2.007, 1.419], [-2.007, 4.013, 2.838], [-2.007, 8.027, 2.838], [-6.02, 8.027, 2.838], [2.007, 4.013, 2.838], [4.013, 4.013, 4.257], [0.0, 4.013, 4.257], [0.0, 8.027, 4.257], [-4.013, 8.027, 4.257], [-0.003, 2.006, 5.683], [-0.002, 6.02, 5.685], [-4.016, 6.02, 5.683], [-4.016, 10.033, 5.685], [-2.009, 2.034, 7.111], [-2.011, 5.991, 7.11], [-6.025, 10.003, 7.11], [-6.022, 6.048, 7.11], [2.002, 4.011, 8.47], [-2.012, 8.027, 8.47], [-2.011, 4.012, 8.602], [-6.024, 8.026, 8.604], [3.933, 4.006, 9.966], [-0.08, 8.023, 9.965], [0.069, 4.015, 9.966], [-3.943, 8.032, 9.968], [-0.001, 2.003, 11.38], [-4.02, 6.021, 11.38], [-0.005, 6.019, 11.393], [-4.016, 10.033, 11.404], [-2.016, 5.552, 13.189], [-2.006, 2.438, 13.185], [-6.03, 9.581, 13.202], [-6.015, 6.459, 13.198], [1.208, 4.529, 16.607], [-1.403, 7.283, 16.61], [-4.094, 9.919, 16.628], [0.603, 1.242, 17.363], [-2.066, 3.915, 17.356], [-4.756, 6.595, 17.342], [2.703, 3.351, 18.465], [0.033, 6.026, 18.453], [-2.634, 8.716, 18.479], [-5.212, 8.806, 18.792], [0.144, 3.459, 18.815], [-2.532, 6.143, 18.75], [-3.07, 10.959, 19.778], [2.275, 5.6, 19.772], [-0.383, 8.278, 19.766], [1.612, 2.258, 20.677], [-1.071, 4.948, 20.66], [-3.719, 7.61, 20.656], [3.264, 4.035, 23.077], [0.568, 6.717, 23.091], [-2.092, 9.373, 23.1], [-0.081, 3.374, 23.981], [-2.759, 6.027, 23.983], [-5.441, 8.719, 23.974], [2.063, 5.514, 24.931], [-0.628, 8.182, 25.003], [-3.292, 10.868, 24.969], [2.167, 2.949, 25.29], [-0.503, 5.617, 25.304], [-3.196, 8.279, 25.27], [0.265, 1.047, 26.39], [-2.41, 3.713, 26.392], [-5.092, 6.392, 26.409], [1.006, 4.453, 27.142], [-1.774, 7.045, 27.141], [-4.406, 9.731, 27.113]]}}, {"contact_face": "(100)", "contact_strains_percent": [4.8, 2.1], "area_angstrom2": 96.6, "formula": "Bi45Ge108Ni16", "electron_barrier_eV": 0.51, "hole_barrier_eV": 0.14, "interface_energy_J_per_m2": 0.39, "k_mesh": [6, 2, 1], "largest_force_eV_per_angstrom": 0.056, "relaxation_settled": true, "thickest_mixed_layer_angstrom": 0.0, "contact_atoms": 61, "contact_atoms_over_3.6_angstrom_from_the_semiconductors": 49, "structure_from_the_learned_potential": {"lattice_angstrom": [[4.013, 4.013, 0.0], [-12.04, 12.04, 0.0], [-2.242, 2.903, 44.66]], "species": ["Bi", "Bi", "Bi", "Bi", "Bi", "Bi", "Bi", "Bi", "Bi", "Bi", "Bi", "Ge", "Ge", "Ge", "Ge", "Ge", "Ge", "Ge", "Ge", "Ge", "Ge", "Ge", "Ge", "Ge", "Ge", "Ge", "Ge", "Ge", "Ge", "Ge", "Ge", "Ge", "Ge", "Ge", "Ge", "Ge", "Ge", "Ge", "Ge", "Ge", "Ge", "Ge", "Ge", "Ge", "Ge", "Ge", "Ge", "Ge", "Ge", "Ge", "Ge", "Ge", "Ge", "Ge", "Ge", "Ge", "Ge", "Ge", "Ge", "Ge", "Ge", "Ge", "Ge", "Ge", "Ge", "Ge", "Ge", "Ge", "Ge", "Ge", "Ge", "Ge", "Ge", "Ge", "Ge", "Ge", "Ge", "Ge", "Ge", "Ge", "Ge", "Ge", "Ge", "Ge", "Ge", "Ge", "Ge", "Ge", "Ge", "Ge", "Ge", "Ge", "Ge", "Ge", "Ge", "Ge", "Ge", "Ge", "Ge", "Ge", "Ge", "Ge", "Ge", "Ge", "Ge", "Ge", "Ge", "Ge", "Ge", "Ge", "Ge", "Ge", "Ge", "Ge", "Ge", "Ge", "Ge", "Ge", "Ge", "Bi", "Bi", "Bi", "Bi", "Bi", "Bi", "Bi", "Bi", "Bi", "Bi", "Bi", "Bi", "Bi", "Bi", "Ni", "Ni", "Ni", "Ni", "Ni", "Ni", "Ni", "Ni", "Bi", "Bi", "Bi", "Bi", "Bi", "Bi", "Bi", "Bi", "Bi", "Bi", "Bi", "Bi", "Bi", "Bi", "Bi", "Bi", "Ni", "Ni", "Ni", "Ni", "Ni", "Ni", "Ni", "Ni", "Bi", "Bi", "Bi", "Bi"], "cartesian_positions_angstrom": [[-6.644, 11.374, -18.152], [-0.598, 5.428, -18.145], [2.394, 2.376, -18.085], [-3.646, 8.42, -18.142], [-5.609, 5.994, -16.2], [2.025, 4.434, -14.664], [-10.032, 11.667, -14.654], [-1.982, 3.6, -14.653], [-6.033, 12.51, -14.619], [-6.042, 8.566, -14.598], [-1.977, 7.473, -14.566], [0.031, 4.004, -12.841], [4.02, 4.026, -12.84], [-4.014, 8.056, -12.855], [-8.049, 12.072, -12.822], [0.036, 7.945, -12.811], [-8.029, 8.112, -12.812], [-4.033, 6.014, -11.447], [-3.976, 10.068, -11.425], [0.083, 2.009, -11.394], [-8.095, 14.072, -11.388], [-0.016, 5.981, -11.357], [-7.982, 10.084, -11.358], [-6.032, 14.073, -9.992], [2.039, 6.004, -9.988], [-2.038, 6.014, -9.971], [-1.993, 10.04, -9.973], [-5.972, 10.056, -9.957], [2.012, 2.015, -9.899], [-2.015, 4.001, -8.553], [-6.004, 12.069, -8.546], [-2.016, 8.026, -8.546], [-5.998, 8.036, -8.542], [-10.036, 12.032, -8.517], [2.02, 4.033, -8.512], [-4.0, 12.053, -7.118], [-0.004, 8.021, -7.12], [-0.007, 4.025, -7.116], [-8.015, 12.039, -7.114], [-4.007, 8.031, -7.104], [4.018, 4.017, -7.088], [-8.022, 10.038, -5.683], [-8.026, 14.042, -5.68], [-4.012, 6.016, -5.687], [-4.012, 10.044, -5.687], [0.001, 2.019, -5.682], [-0.003, 6.024, -5.683], [-2.007, 10.033, -4.257], [-6.02, 10.033, -4.257], [2.007, 6.02, -4.257], [-2.007, 6.02, -4.257], [-6.02, 14.047, -4.257], [2.007, 2.007, -4.257], [-6.02, 8.027, -2.838], [-6.02, 12.04, -2.838], [-2.007, 4.013, -2.838], [-2.007, 8.027, -2.838], [-10.033, 12.04, -2.838], [2.007, 4.013, -2.838], [0.0, 8.027, -1.419], [-4.013, 8.027, -1.419], [4.013, 4.013, -1.419], [0.0, 4.013, -1.419], [-4.013, 12.04, -1.419], [-8.027, 12.04, -1.419], [-4.013, 6.02, 0.0], [-4.013, 10.033, 0.0], [0.0, 2.007, 0.0], [0.0, 6.02, 0.0], [-8.027, 10.033, 0.0], [-8.027, 14.047, 0.0], [2.007, 6.02, 1.419], [-2.007, 6.02, 1.419], [-6.02, 14.047, 1.419], [2.007, 2.007, 1.419], [-2.007, 10.033, 1.419], [-6.02, 10.033, 1.419], [-2.007, 4.013, 2.838], [-2.007, 8.027, 2.838], [-10.033, 12.04, 2.838], [2.007, 4.013, 2.838], [-6.02, 8.027, 2.838], [-6.02, 12.04, 2.838], [4.013, 4.013, 4.257], [0.0, 4.013, 4.257], [-4.013, 12.04, 4.257], [-8.027, 12.04, 4.257], [0.0, 8.027, 4.257], [-4.013, 8.027, 4.257], [-0.005, 2.006, 5.682], [-0.004, 6.02, 5.684], [-8.031, 10.032, 5.683], [-8.031, 14.046, 5.684], [-4.018, 6.02, 5.683], [-4.017, 10.033, 5.684], [-10.041, 14.014, 7.107], [-2.013, 5.988, 7.108], [-6.025, 10.0, 7.107], [-2.011, 2.034, 7.109], [-10.038, 10.056, 7.109], [-6.024, 6.043, 7.11], [1.997, 4.009, 8.471], [-2.013, 8.021, 8.477], [-6.028, 12.033, 8.474], [-10.043, 12.035, 8.596], [-2.014, 4.012, 8.599], [-6.028, 8.023, 8.597], [-4.097, 12.028, 9.967], [-3.948, 8.016, 9.968], [3.926, 3.995, 9.964], [-7.962, 12.032, 9.966], [0.068, 4.015, 9.968], [-0.083, 8.011, 9.971], [-0.022, 1.998, 11.384], [-8.047, 10.024, 11.398], [-4.022, 6.007, 11.4], [-4.018, 10.023, 11.406], [-8.033, 14.032, 11.41], [0.0, 6.014, 11.422], [-10.058, 13.584, 13.19], [-6.036, 9.591, 13.204], [-1.997, 2.442, 13.22], [-6.025, 6.441, 13.213], [-2.019, 5.588, 13.223], [-10.042, 10.446, 13.224], [-2.721, 8.382, 16.386], [-5.661, 11.51, 16.373], [0.292, 5.394, 16.425], [-8.672, 14.548, 16.416], [-3.068, 5.042, 17.187], [-6.053, 8.092, 17.148], [-9.036, 11.144, 17.144], [-0.037, 2.074, 17.186], [-1.104, 7.017, 18.126], [-4.108, 10.037, 18.09], [-7.094, 13.09, 18.109], [1.921, 4.046, 18.141], [-0.838, 4.29, 18.587], [-3.842, 7.283, 18.553], [-6.804, 10.352, 18.497], [-9.818, 13.375, 18.527], [1.234, 6.357, 19.369], [-1.789, 9.364, 19.32], [-4.759, 12.397, 19.323], [-7.759, 15.412, 19.368], [-2.189, 5.955, 20.309], [-5.209, 8.957, 20.259], [-8.187, 11.968, 20.253], [0.843, 2.942, 20.3], [-0.318, 7.749, 22.639], [-3.374, 10.741, 22.578], [-6.4, 13.806, 22.594], [2.64, 4.788, 22.66], [-3.713, 7.347, 23.552], [-6.789, 10.389, 23.454], [-9.814, 13.402, 23.559], [-0.764, 4.348, 23.63], [-1.713, 9.386, 24.337], [-4.773, 12.382, 24.311], [-7.764, 15.436, 24.376], [1.284, 6.407, 24.43], [-1.422, 6.695, 24.831], [-4.482, 9.689, 24.775], [-7.45, 12.713, 24.776], [1.566, 3.683, 24.823], [-3.509, 4.639, 25.782], [-6.442, 7.681, 25.598], [-9.481, 10.672, 25.659], [-0.497, 1.598, 25.795]]}, "structure_relaxed_in_r2scan": {"lattice_angstrom": [[4.013, 4.013, 0.0], [-12.04, 12.04, 0.0], [-2.265, 2.9, 44.547]], "species": ["Bi", "Bi", "Bi", "Bi", "Bi", "Bi", "Bi", "Bi", "Bi", "Bi", "Bi", "Ge", "Ge", "Ge", "Ge", "Ge", "Ge", "Ge", "Ge", "Ge", "Ge", "Ge", "Ge", "Ge", "Ge", "Ge", "Ge", "Ge", "Ge", "Ge", "Ge", "Ge", "Ge", "Ge", "Ge", "Ge", "Ge", "Ge", "Ge", "Ge", "Ge", "Ge", "Ge", "Ge", "Ge", "Ge", "Ge", "Ge", "Ge", "Ge", "Ge", "Ge", "Ge", "Ge", "Ge", "Ge", "Ge", "Ge", "Ge", "Ge", "Ge", "Ge", "Ge", "Ge", "Ge", "Ge", "Ge", "Ge", "Ge", "Ge", "Ge", "Ge", "Ge", "Ge", "Ge", "Ge", "Ge", "Ge", "Ge", "Ge", "Ge", "Ge", "Ge", "Ge", "Ge", "Ge", "Ge", "Ge", "Ge", "Ge", "Ge", "Ge", "Ge", "Ge", "Ge", "Ge", "Ge", "Ge", "Ge", "Ge", "Ge", "Ge", "Ge", "Ge", "Ge", "Ge", "Ge", "Ge", "Ge", "Ge", "Ge", "Ge", "Ge", "Ge", "Ge", "Ge", "Ge", "Ge", "Ge", "Bi", "Bi", "Bi", "Bi", "Bi", "Bi", "Bi", "Bi", "Bi", "Bi", "Bi", "Bi", "Bi", "Bi", "Ni", "Ni", "Ni", "Ni", "Ni", "Ni", "Ni", "Ni", "Bi", "Bi", "Bi", "Bi", "Bi", "Bi", "Bi", "Bi", "Bi", "Bi", "Bi", "Bi", "Bi", "Bi", "Bi", "Bi", "Ni", "Ni", "Ni", "Ni", "Ni", "Ni", "Ni", "Ni", "Bi", "Bi", "Bi", "Bi"], "cartesian_positions_angstrom": [[-6.648, 11.332, -18.097], [-0.586, 5.423, -18.097], [2.418, 2.379, -18.031], [-3.581, 8.443, -18.036], [-5.519, 6.004, -16.113], [2.009, 4.453, -14.602], [-10.047, 11.642, -14.603], [-2.008, 3.591, -14.588], [-6.04, 12.514, -14.568], [-6.061, 8.598, -14.581], [-2.008, 7.452, -14.55], [0.009, 4.005, -12.795], [4.008, 4.021, -12.799], [-4.036, 8.048, -12.842], [-8.059, 12.064, -12.789], [-0.005, 7.936, -12.773], [-8.03, 8.1, -12.782], [-4.042, 6.012, -11.431], [-3.984, 10.052, -11.408], [0.073, 2.005, -11.372], [-8.099, 14.065, -11.368], [-0.027, 5.98, -11.33], [-7.985, 10.073, -11.348], [-6.034, 14.072, -9.984], [2.03, 5.999, -9.974], [-2.05, 6.012, -9.957], [-1.999, 10.038, -9.96], [-5.978, 10.052, -9.949], [2.006, 2.013, -9.878], [-2.021, 3.999, -8.543], [-6.004, 12.065, -8.541], [-2.023, 8.024, -8.539], [-5.998, 8.035, -8.537], [-10.036, 12.027, -8.506], [2.018, 4.032, -8.5], [-3.999, 12.052, -7.115], [-0.01, 8.018, -7.115], [-0.011, 4.024, -7.11], [-8.013, 12.037, -7.109], [-4.01, 8.029, -7.098], [4.018, 4.015, -7.081], [-8.021, 10.035, -5.681], [-8.026, 14.041, -5.677], [-4.012, 6.015, -5.686], [-4.013, 10.042, -5.685], [0.002, 2.017, -5.679], [-0.005, 6.022, -5.68], [-2.007, 10.033, -4.257], [-6.02, 10.033, -4.257], [2.007, 6.02, -4.257], [-2.007, 6.02, -4.257], [-6.02, 14.047, -4.257], [2.007, 2.007, -4.257], [-6.02, 8.027, -2.838], [-6.02, 12.04, -2.838], [-2.007, 4.013, -2.838], [-2.007, 8.027, -2.838], [-10.033, 12.04, -2.838], [2.007, 4.013, -2.838], [0.0, 8.027, -1.419], [-4.013, 8.027, -1.419], [4.013, 4.013, -1.419], [0.0, 4.013, -1.419], [-4.013, 12.04, -1.419], [-8.027, 12.04, -1.419], [-4.013, 6.02, 0.0], [-4.013, 10.033, 0.0], [0.0, 2.007, 0.0], [0.0, 6.02, 0.0], [-8.027, 10.033, 0.0], [-8.027, 14.047, 0.0], [2.007, 6.02, 1.419], [-2.007, 6.02, 1.419], [-6.02, 14.047, 1.419], [2.007, 2.007, 1.419], [-2.007, 10.033, 1.419], [-6.02, 10.033, 1.419], [-2.007, 4.013, 2.838], [-2.007, 8.027, 2.838], [-10.033, 12.04, 2.838], [2.007, 4.013, 2.838], [-6.02, 8.027, 2.838], [-6.02, 12.04, 2.838], [4.013, 4.013, 4.257], [0.0, 4.013, 4.257], [-4.013, 12.04, 4.257], [-8.027, 12.04, 4.257], [0.0, 8.027, 4.257], [-4.013, 8.027, 4.257], [-0.003, 2.007, 5.68], [-0.002, 6.02, 5.683], [-8.029, 10.033, 5.681], [-8.03, 14.046, 5.682], [-4.015, 6.02, 5.682], [-4.015, 10.033, 5.682], [-10.039, 14.016, 7.105], [-2.01, 5.993, 7.107], [-6.023, 10.004, 7.105], [-2.007, 2.037, 7.106], [-10.036, 10.059, 7.105], [-6.022, 6.047, 7.107], [2.002, 4.013, 8.459], [-2.009, 8.027, 8.467], [-6.024, 12.038, 8.464], [-10.04, 12.036, 8.594], [-2.009, 4.015, 8.597], [-6.022, 8.026, 8.594], [-4.089, 12.039, 9.956], [-3.944, 8.03, 9.96], [3.931, 4.006, 9.957], [-7.961, 12.041, 9.954], [0.074, 4.024, 9.958], [-0.075, 8.023, 9.961], [-0.013, 2.009, 11.362], [-8.04, 10.035, 11.373], [-4.008, 6.02, 11.375], [-4.01, 10.037, 11.384], [-8.037, 14.039, 11.386], [0.006, 6.024, 11.395], [-10.052, 13.556, 13.173], [-6.027, 9.577, 13.172], [-1.992, 2.455, 13.186], [-6.013, 6.46, 13.176], [-2.007, 5.578, 13.194], [-10.042, 10.44, 13.183], [-2.725, 8.378, 16.38], [-5.649, 11.518, 16.383], [0.288, 5.4, 16.429], [-8.659, 14.572, 16.425], [-3.073, 5.039, 17.197], [-6.063, 8.065, 17.167], [-9.082, 11.1, 17.147], [-0.068, 2.063, 17.2], [-1.15, 6.976, 18.09], [-4.125, 10.02, 18.045], [-7.097, 13.09, 18.076], [1.916, 4.038, 18.11], [-0.809, 4.309, 18.601], [-3.814, 7.316, 18.566], [-6.806, 10.368, 18.479], [-9.804, 13.384, 18.496], [1.231, 6.384, 19.339], [-1.764, 9.365, 19.284], [-4.744, 12.4, 19.306], [-7.749, 15.432, 19.357], [-2.19, 5.953, 20.314], [-5.223, 8.961, 20.229], [-8.205, 11.955, 20.204], [0.844, 2.931, 20.268], [-0.326, 7.749, 22.596], [-3.372, 10.766, 22.554], [-6.399, 13.81, 22.585], [2.651, 4.774, 22.663], [-3.737, 7.335, 23.551], [-6.803, 10.386, 23.426], [-9.814, 13.355, 23.552], [-0.789, 4.341, 23.61], [-1.729, 9.382, 24.284], [-4.813, 12.349, 24.253], [-7.751, 15.424, 24.385], [1.273, 6.389, 24.372], [-1.388, 6.733, 24.819], [-4.47, 9.716, 24.769], [-7.426, 12.71, 24.791], [1.581, 3.679, 24.818], [-3.511, 4.657, 25.731], [-6.445, 7.693, 25.546], [-9.44, 10.652, 25.644], [-0.487, 1.626, 25.739]]}}, {"contact_face": "(001)", "contact_strains_percent": [4.2, -2.6], "area_angstrom2": 80.5, "formula": "Bi35Ge90Ni19", "electron_barrier_eV": 0.65, "hole_barrier_eV": -0.0, "interface_energy_J_per_m2": 0.6, "k_mesh": [4, 4, 1], "largest_force_eV_per_angstrom": 0.044, "relaxation_settled": true, "thickest_mixed_layer_angstrom": 1.6, "contact_atoms": 54, "contact_atoms_over_3.6_angstrom_from_the_semiconductors": 33, "structure_from_the_learned_potential": {"lattice_angstrom": [[4.013, 8.027, 0.0], [-8.027, 4.013, 0.0], [0.895, 2.617, 41.88]], "species": ["Bi", "Bi", "Bi", "Ni", "Ni", "Ni", "Ni", "Ni", "Bi", "Bi", "Bi", "Bi", "Bi", "Bi", "Ni", "Ge", "Ge", "Ge", "Ge", "Ge", "Ge", "Ge", "Ge", "Ge", "Ge", "Ge", "Ge", "Ge", "Ge", "Ge", "Ge", "Ge", "Ge", "Ge", "Ge", "Ge", "Ge", "Ge", "Ge", "Ge", "Ge", "Ge", "Ge", "Ge", "Ge", "Ge", "Ge", "Ge", "Ge", "Ge", "Ge", "Ge", "Ge", "Ge", "Ge", "Ge", "Ge", "Ge", "Ge", "Ge", "Ge", "Ge", "Ge", "Ge", "Ge", "Ge", "Ge", "Ge", "Ge", "Ge", "Ge", "Ge", "Ge", "Ge", "Ge", "Ge", "Ge", "Ge", "Ge", "Ge", "Ge", "Ge", "Ge", "Ge", "Ge", "Ge", "Ge", "Ge", "Ge", "Ge", "Ge", "Ge", "Ge", "Ge", "Ge", "Ge", "Ge", "Ge", "Ge", "Ge", "Ge", "Ge", "Ge", "Ge", "Ni", "Bi", "Bi", "Ge", "Bi", "Bi", "Bi", "Ni", "Ni", "Ni", "Ni", "Ni", "Ni", "Bi", "Bi", "Bi", "Bi", "Bi", "Bi", "Bi", "Bi", "Bi", "Bi", "Bi", "Bi", "Ni", "Ni", "Ni", "Ni", "Ni", "Ni", "Bi", "Bi", "Bi", "Bi", "Bi", "Bi", "Bi", "Bi", "Bi"], "cartesian_positions_angstrom": [[-3.592, 10.243, -16.117], [0.401, 4.85, -16.061], [-3.519, 3.547, -16.013], [-6.098, 4.545, -15.896], [1.881, 7.158, -15.755], [-2.086, 5.866, -15.67], [-0.006, 6.539, -13.866], [-4.055, 5.292, -13.877], [-5.65, 3.014, -13.677], [-5.418, 9.658, -13.596], [-6.648, 6.192, -13.864], [-2.573, 7.517, -13.677], [-1.479, 4.295, -13.463], [1.351, 8.818, -13.65], [-4.14, 12.032, -13.204], [-0.058, 6.29, -11.582], [-4.013, 5.188, -11.509], [0.002, 1.308, -11.239], [-4.014, 10.785, -11.173], [-3.936, 2.569, -11.27], [-2.035, 5.987, -10.116], [1.912, 6.11, -10.027], [-5.942, 5.871, -10.019], [-1.967, 2.009, -9.891], [-1.958, 10.107, -9.928], [-6.001, 8.009, -8.689], [-2.06, 8.005, -8.634], [-1.892, 4.06, -8.541], [1.921, 8.026, -8.467], [-5.99, 4.016, -8.413], [-4.037, 8.031, -7.17], [0.088, 4.017, -7.127], [-0.097, 8.03, -7.103], [-3.929, 4.021, -7.09], [3.981, 8.026, -7.076], [-0.002, 10.038, -5.678], [-4.008, 6.039, -5.693], [-4.02, 10.019, -5.688], [0.004, 2.017, -5.68], [0.003, 6.02, -5.687], [2.007, 6.02, -4.257], [-2.007, 2.007, -4.257], [-2.007, 6.02, -4.257], [-2.007, 10.033, -4.257], [-6.02, 6.02, -4.257], [2.007, 8.027, -2.838], [-2.007, 4.013, -2.838], [-2.007, 8.027, -2.838], [-6.02, 4.013, -2.838], [-6.02, 8.027, -2.838], [-4.013, 8.027, -1.419], [0.0, 0.0, -1.419], [0.0, 4.013, -1.419], [0.0, 8.027, -1.419], [-4.013, 4.013, -1.419], [-4.013, 10.033, 0.0], [0.0, 2.007, 0.0], [0.0, 6.02, 0.0], [0.0, 10.033, 0.0], [-4.013, 6.02, 0.0], [-2.007, 6.02, 1.419], [-2.007, 10.033, 1.419], [-6.02, 6.02, 1.419], [2.007, 6.02, 1.419], [-2.007, 2.007, 1.419], [-2.007, 8.027, 2.838], [-6.02, 4.013, 2.838], [-6.02, 8.027, 2.838], [2.007, 8.027, 2.838], [-2.007, 4.013, 2.838], [0.0, 4.013, 4.257], [0.0, 8.027, 4.257], [-4.013, 4.013, 4.257], [-4.013, 8.027, 4.257], [0.0, 0.0, 4.257], [0.013, 6.014, 5.684], [-0.012, 10.033, 5.677], [-4.019, 6.025, 5.681], [-4.005, 10.033, 5.689], [-0.021, 2.006, 5.688], [-2.002, 6.03, 7.089], [-6.035, 6.025, 7.102], [-2.039, 1.977, 7.115], [-2.001, 10.037, 7.123], [2.02, 6.007, 7.123], [-2.086, 4.013, 8.481], [-6.08, 4.029, 8.542], [-1.916, 8.024, 8.547], [-5.975, 8.012, 8.548], [1.963, 7.999, 8.583], [-0.054, 4.046, 9.831], [-4.083, 4.051, 9.95], [-3.902, 7.957, 9.953], [3.961, 8.008, 10.004], [0.019, 7.964, 10.122], [-0.041, 2.088, 11.295], [-3.983, 2.074, 11.436], [-4.005, 9.958, 11.39], [-3.708, 5.976, 11.487], [-0.21, 5.856, 11.519], [-5.975, 6.721, 12.429], [-1.95, 2.909, 12.719], [1.972, 5.224, 12.67], [-2.007, 10.042, 12.864], [-1.976, 5.298, 12.969], [-3.295, 8.069, 14.805], [-4.273, 4.556, 14.503], [-0.306, 5.474, 14.613], [-4.38, 11.317, 14.594], [0.685, 9.277, 14.959], [0.828, 2.603, 15.047], [-1.765, 3.549, 14.977], [2.033, 5.196, 15.038], [-1.825, 10.381, 15.124], [-3.927, 9.849, 16.797], [-3.881, 3.095, 16.821], [0.113, 4.545, 16.796], [-5.418, 7.8, 17.752], [-1.462, 9.054, 17.747], [-1.425, 2.43, 17.785], [-2.424, 5.458, 17.019], [-6.431, 4.101, 17.17], [1.543, 6.858, 17.139], [-4.018, 3.5, 19.761], [-0.01, 4.852, 19.797], [-4.021, 10.212, 19.784], [1.022, 8.449, 20.441], [-7.009, 5.782, 20.456], [-2.99, 7.109, 20.426], [-5.558, 8.108, 20.622], [-1.539, 9.433, 20.616], [-1.543, 2.755, 20.632], [0.409, 10.258, 22.362], [0.415, 3.568, 22.383], [-3.58, 8.923, 22.349], [1.884, 5.897, 22.531], [-2.13, 11.26, 22.529], [-2.154, 4.559, 22.532], [-5.087, 6.816, 23.156], [-1.092, 8.155, 23.169], [-1.122, 1.448, 23.165], [-3.684, 2.527, 25.262], [0.296, 3.84, 25.174], [-3.619, 9.241, 25.207]]}, "structure_relaxed_in_r2scan": {"lattice_angstrom": [[4.013, 8.027, 0.0], [-8.027, 4.013, 0.0], [0.884, 2.549, 41.84]], "species": ["Bi", "Bi", "Bi", "Ni", "Ni", "Ni", "Ni", "Ni", "Bi", "Bi", "Bi", "Bi", "Bi", "Bi", "Ni", "Ge", "Ge", "Ge", "Ge", "Ge", "Ge", "Ge", "Ge", "Ge", "Ge", "Ge", "Ge", "Ge", "Ge", "Ge", "Ge", "Ge", "Ge", "Ge", "Ge", "Ge", "Ge", "Ge", "Ge", "Ge", "Ge", "Ge", "Ge", "Ge", "Ge", "Ge", "Ge", "Ge", "Ge", "Ge", "Ge", "Ge", "Ge", "Ge", "Ge", "Ge", "Ge", "Ge", "Ge", "Ge", "Ge", "Ge", "Ge", "Ge", "Ge", "Ge", "Ge", "Ge", "Ge", "Ge", "Ge", "Ge", "Ge", "Ge", "Ge", "Ge", "Ge", "Ge", "Ge", "Ge", "Ge", "Ge", "Ge", "Ge", "Ge", "Ge", "Ge", "Ge", "Ge", "Ge", "Ge", "Ge", "Ge", "Ge", "Ge", "Ge", "Ge", "Ge", "Ge", "Ge", "Ge", "Ge", "Ge", "Ge", "Ni", "Bi", "Bi", "Ge", "Bi", "Bi", "Bi", "Ni", "Ni", "Ni", "Ni", "Ni", "Ni", "Bi", "Bi", "Bi", "Bi", "Bi", "Bi", "Bi", "Bi", "Bi", "Bi", "Bi", "Bi", "Ni", "Ni", "Ni", "Ni", "Ni", "Ni", "Bi", "Bi", "Bi", "Bi", "Bi", "Bi", "Bi", "Bi", "Bi"], "cartesian_positions_angstrom": [[-3.591, 10.24, -16.112], [0.404, 4.865, -16.025], [-3.49, 3.547, -15.968], [-6.01, 4.558, -15.891], [1.903, 7.151, -15.677], [-2.056, 5.881, -15.593], [-0.06, 6.55, -13.876], [-4.053, 5.266, -13.882], [-5.718, 2.99, -13.671], [-5.426, 9.65, -13.561], [-6.661, 6.149, -13.847], [-2.626, 7.506, -13.639], [-1.434, 4.259, -13.438], [1.315, 8.806, -13.575], [-4.175, 12.023, -13.151], [-0.04, 6.265, -11.57], [-4.004, 5.17, -11.492], [-0.017, 1.285, -11.177], [-4.013, 10.807, -11.107], [-3.94, 2.574, -11.248], [-2.04, 5.991, -10.098], [1.928, 6.085, -10.002], [-5.95, 5.888, -10.024], [-1.981, 2.02, -9.862], [-1.952, 10.089, -9.916], [-6.004, 7.996, -8.661], [-2.057, 8.001, -8.609], [-1.903, 4.065, -8.518], [1.913, 8.023, -8.465], [-5.99, 4.016, -8.425], [-4.037, 8.036, -7.155], [0.08, 4.016, -7.111], [-0.092, 8.028, -7.089], [-3.941, 4.021, -7.087], [3.982, 8.027, -7.091], [-0.002, 10.038, -5.674], [-4.009, 6.038, -5.691], [-4.02, 10.027, -5.688], [0.0, 2.01, -5.68], [0.005, 6.018, -5.678], [2.007, 6.02, -4.257], [-2.007, 2.007, -4.257], [-2.007, 6.02, -4.257], [-2.007, 10.033, -4.257], [-6.02, 6.02, -4.257], [2.007, 8.027, -2.838], [-2.007, 4.013, -2.838], [-2.007, 8.027, -2.838], [-6.02, 4.013, -2.838], [-6.02, 8.027, -2.838], [-4.013, 8.027, -1.419], [0.0, 0.0, -1.419], [0.0, 4.013, -1.419], [0.0, 8.027, -1.419], [-4.013, 4.013, -1.419], [-4.013, 10.033, 0.0], [0.0, 2.007, 0.0], [0.0, 6.02, 0.0], [0.0, 10.033, 0.0], [-4.013, 6.02, 0.0], [-2.007, 6.02, 1.419], [-2.007, 10.033, 1.419], [-6.02, 6.02, 1.419], [2.007, 6.02, 1.419], [-2.007, 2.007, 1.419], [-2.007, 8.027, 2.838], [-6.02, 4.013, 2.838], [-6.02, 8.027, 2.838], [2.007, 8.027, 2.838], [-2.007, 4.013, 2.838], [0.0, 4.013, 4.257], [0.0, 8.027, 4.257], [-4.013, 4.013, 4.257], [-4.013, 8.027, 4.257], [0.0, 0.0, 4.257], [0.013, 6.013, 5.684], [-0.008, 10.032, 5.677], [-4.017, 6.026, 5.678], [-4.006, 10.033, 5.684], [-0.017, 2.005, 5.687], [-2.002, 6.032, 7.088], [-6.031, 6.024, 7.099], [-2.033, 1.979, 7.115], [-2.002, 10.037, 7.115], [2.023, 6.005, 7.118], [-2.076, 4.015, 8.478], [-6.069, 4.026, 8.53], [-1.921, 8.03, 8.539], [-5.974, 8.012, 8.546], [1.972, 7.996, 8.57], [-0.048, 4.047, 9.829], [-4.077, 4.067, 9.937], [-3.904, 7.96, 9.949], [3.973, 8.01, 9.992], [0.022, 7.963, 10.095], [-0.018, 2.081, 11.294], [-3.953, 2.074, 11.403], [-3.992, 9.969, 11.391], [-3.691, 5.983, 11.474], [-0.187, 5.872, 11.497], [-5.958, 6.714, 12.428], [-1.935, 2.928, 12.685], [1.984, 5.221, 12.656], [-1.96, 10.085, 12.852], [-1.956, 5.292, 12.942], [-3.29, 8.074, 14.838], [-4.294, 4.582, 14.463], [-0.323, 5.526, 14.583], [-4.442, 11.32, 14.564], [0.66, 9.3, 14.98], [0.802, 2.594, 15.023], [-1.776, 3.545, 14.954], [2.019, 5.181, 15.047], [-1.876, 10.399, 15.128], [-3.958, 9.9, 16.76], [-3.908, 3.159, 16.778], [0.092, 4.56, 16.737], [-5.444, 7.829, 17.778], [-1.492, 9.092, 17.738], [-1.45, 2.444, 17.759], [-2.426, 5.489, 17.0], [-6.438, 4.16, 17.133], [1.534, 6.878, 17.132], [-4.003, 3.484, 19.731], [-0.014, 4.826, 19.777], [-4.023, 10.198, 19.776], [1.044, 8.418, 20.435], [-6.986, 5.741, 20.448], [-2.963, 7.1, 20.431], [-5.539, 8.079, 20.655], [-1.515, 9.408, 20.649], [-1.517, 2.723, 20.644], [0.401, 10.294, 22.301], [0.414, 3.577, 22.333], [-3.593, 8.959, 22.335], [1.865, 5.912, 22.487], [-2.125, 11.298, 22.501], [-2.14, 4.581, 22.501], [-5.094, 6.813, 23.148], [-1.101, 8.162, 23.182], [-1.141, 1.448, 23.115], [-3.65, 2.48, 25.276], [0.342, 3.757, 25.161], [-3.587, 9.194, 25.188]]}}, {"contact_face": "(20-1)", "contact_strains_percent": [5.2, -3.1], "area_angstrom2": 96.6, "formula": "Bi42Ge96Ni25", "electron_barrier_eV": 0.69, "hole_barrier_eV": -0.03, "interface_energy_J_per_m2": 0.65, "k_mesh": [4, 2, 1], "largest_force_eV_per_angstrom": 0.072, "relaxation_settled": true, "thickest_mixed_layer_angstrom": 0.0, "contact_atoms": 67, "contact_atoms_over_3.6_angstrom_from_the_semiconductors": 49, "structure_from_the_learned_potential": {"lattice_angstrom": [[-8.027, 0.0, 0.0], [-4.013, -12.04, 0.0], [-4.028, -4.522, 40.169]], "species": ["Bi", "Bi", "Bi", "Bi", "Bi", "Bi", "Ni", "Ni", "Ni", "Bi", "Bi", "Bi", "Ni", "Bi", "Bi", "Ni", "Bi", "Ni", "Ge", "Ge", "Ge", "Ge", "Ge", "Ge", "Ge", "Ge", "Ge", "Ge", "Ge", "Ge", "Ge", "Ge", "Ge", "Ge", "Ge", "Ge", "Ge", "Ge", "Ge", "Ge", "Ge", "Ge", "Ge", "Ge", "Ge", "Ge", "Ge", "Ge", "Ge", "Ge", "Ge", "Ge", "Ge", "Ge", "Ge", "Ge", "Ge", "Ge", "Ge", "Ge", "Ge", "Ge", "Ge", "Ge", "Ge", "Ge", "Ge", "Ge", "Ge", "Ge", "Ge", "Ge", "Ge", "Ge", "Ge", "Ge", "Ge", "Ge", "Ge", "Ge", "Ge", "Ge", "Ge", "Ge", "Ge", "Ge", "Ge", "Ge", "Ge", "Ge", "Ge", "Ge", "Ge", "Ge", "Ge", "Ge", "Ge", "Ge", "Ge", "Ge", "Ge", "Ge", "Ge", "Ge", "Ge", "Ge", "Ge", "Ge", "Ge", "Ge", "Ge", "Ge", "Ge", "Ge", "Ni", "Bi", "Ni", "Bi", "Bi", "Ni", "Ni", "Bi", "Bi", "Bi", "Ni", "Ni", "Ni", "Bi", "Bi", "Bi", "Bi", "Bi", "Bi", "Ni", "Ni", "Ni", "Bi", "Bi", "Bi", "Bi", "Bi", "Bi", "Ni", "Ni", "Ni", "Bi", "Bi", "Bi", "Bi", "Bi", "Bi", "Ni", "Ni", "Ni", "Bi", "Bi", "Bi", "Bi", "Bi", "Bi", "Ni", "Ni", "Ni"], "cartesian_positions_angstrom": [[-9.284, -6.032, -14.856], [-4.576, -11.259, -14.858], [-5.848, -7.113, -14.835], [-7.273, -3.202, -14.81], [-7.954, -10.01, -14.763], [-2.671, -2.002, -14.712], [-7.902, -7.797, -13.197], [-6.731, -11.865, -13.162], [-1.388, -3.791, -13.19], [-3.864, -4.66, -12.723], [-5.315, -0.485, -12.713], [-10.334, -8.671, -12.529], [-9.816, -6.171, -12.175], [-5.809, -9.447, -12.209], [-7.367, -5.495, -11.966], [-3.482, -2.165, -11.932], [-0.892, -1.488, -11.926], [-8.304, -10.2, -11.888], [-5.122, -2.039, -10.094], [-2.661, -6.076, -10.05], [-5.35, -6.049, -9.918], [-9.427, -10.016, -9.873], [-6.846, -10.026, -9.75], [-2.555, -2.053, -9.744], [-5.872, -0.07, -8.636], [-5.831, -3.997, -8.626], [-10.075, -8.004, -8.557], [-2.054, -4.125, -8.551], [-6.094, -7.979, -8.515], [-2.108, 0.008, -8.484], [-7.959, -3.995, -7.262], [-7.978, -0.024, -7.251], [-4.051, -8.142, -7.116], [-8.086, -7.887, -7.077], [-3.968, -4.032, -7.013], [-4.034, 0.024, -6.982], [-8.019, -5.911, -5.678], [-8.02, -2.008, -5.758], [-4.02, -6.096, -5.681], [-4.011, -2.01, -5.626], [-8.036, -9.946, -5.668], [-4.004, -10.117, -5.694], [-6.02, -10.033, -4.257], [-6.02, -6.02, -4.257], [-10.033, -10.033, -4.257], [-2.007, -6.02, -4.257], [-2.007, -2.007, -4.257], [-6.02, -2.007, -4.257], [-6.02, -8.027, -2.838], [-6.02, -4.013, -2.838], [-10.033, -8.027, -2.838], [-2.007, -4.013, -2.838], [-2.007, 0.0, -2.838], [-6.02, 0.0, -2.838], [-4.013, -12.04, -1.419], [-4.013, -8.027, -1.419], [-8.027, -12.04, -1.419], [-8.027, -8.027, -1.419], [-8.027, -4.013, -1.419], [-4.013, -4.013, -1.419], [-4.013, -10.033, 0.0], [-4.013, -6.02, 0.0], [-8.027, -10.033, 0.0], [-8.027, -6.02, 0.0], [-8.027, -2.007, 0.0], [-4.013, -2.007, 0.0], [-6.02, -2.007, 1.419], [-10.033, -10.033, 1.419], [-2.007, -2.007, 1.419], [-6.02, -10.033, 1.419], [-6.02, -6.02, 1.419], [-2.007, -6.02, 1.419], [-6.02, 0.0, 2.838], [-10.033, -8.027, 2.838], [-2.007, 0.0, 2.838], [-6.02, -8.027, 2.838], [-6.02, -4.013, 2.838], [-2.007, -4.013, 2.838], [-4.013, -4.013, 4.257], [-8.027, -12.04, 4.257], [-8.027, -4.013, 4.257], [-4.013, -12.04, 4.257], [-4.013, -8.027, 4.257], [-8.027, -8.027, 4.257], [-3.984, -1.996, 5.688], [-8.035, -10.037, 5.682], [-8.063, -2.004, 5.688], [-4.016, -10.043, 5.676], [-4.016, -6.022, 5.674], [-8.044, -6.02, 5.685], [-6.025, -1.981, 7.032], [-6.024, -6.1, 7.081], [-10.044, -9.975, 7.104], [-6.023, -10.141, 7.1], [-2.028, -5.952, 7.133], [-2.012, -1.994, 7.208], [-6.019, -4.021, 8.376], [-10.044, -12.018, 8.462], [-6.019, -8.157, 8.492], [-10.072, -7.949, 8.548], [-2.069, -3.992, 8.67], [-2.0, -0.002, 8.702], [-7.946, -3.974, 9.888], [-8.031, -8.119, 9.911], [-4.058, -8.033, 9.992], [-4.182, -4.004, 10.019], [-4.115, -0.002, 10.026], [-11.925, -11.917, 10.054], [-7.343, -6.049, 11.029], [-7.33, -1.969, 11.212], [-4.861, -5.971, 11.381], [-4.747, -1.998, 11.426], [-8.504, -10.055, 11.444], [-11.12, -9.988, 11.514], [-4.312, -8.089, 12.312], [-5.9, -10.385, 13.189], [-6.139, -1.828, 13.352], [-8.682, -2.556, 13.554], [-7.511, -6.546, 13.69], [-4.923, -5.942, 13.706], [-3.486, -9.864, 13.826], [-4.192, -3.47, 14.062], [-9.477, -11.411, 14.124], [-2.813, -7.381, 14.407], [-8.0, -0.204, 14.673], [-5.439, -8.244, 14.661], [-6.704, -4.184, 14.699], [-6.715, -1.98, 16.209], [-2.128, -0.791, 16.296], [-7.489, -8.915, 16.322], [-8.823, -4.8, 16.378], [-4.159, -10.07, 16.376], [-5.429, -5.992, 16.396], [-6.285, -10.666, 18.015], [-7.608, -6.646, 17.977], [-0.898, -2.581, 17.978], [-8.825, -11.501, 17.979], [-10.163, -7.467, 17.967], [-3.451, -3.433, 17.98], [-0.281, -0.212, 19.145], [-5.658, -8.218, 19.154], [-6.994, -4.175, 19.14], [-2.838, -1.008, 19.137], [-8.199, -9.05, 19.126], [-9.536, -5.024, 19.142], [-7.08, -10.895, 20.814], [-8.416, -6.877, 20.794], [-1.73, -2.862, 20.806], [-5.008, -1.65, 20.875], [-10.364, -9.678, 20.867], [-3.678, -5.667, 20.853], [-9.241, -11.524, 22.542], [-2.565, -7.516, 22.536], [-3.895, -3.509, 22.52], [-7.764, -0.325, 22.553], [-5.118, -8.323, 22.551], [-6.443, -4.334, 22.56], [-3.272, -1.084, 23.715], [-8.61, -9.052, 23.696], [-1.936, -5.087, 23.68], [-5.824, -1.903, 23.692], [-11.163, -9.906, 23.674], [-4.484, -5.929, 23.659]]}, "structure_relaxed_in_r2scan": {"lattice_angstrom": [[-8.027, 0.0, 0.0], [-4.013, -12.04, 0.0], [-4.058, -4.547, 40.136]], "species": ["Bi", "Bi", "Bi", "Bi", "Bi", "Bi", "Ni", "Ni", "Ni", "Bi", "Bi", "Bi", "Ni", "Bi", "Bi", "Ni", "Bi", "Ni", "Ge", "Ge", "Ge", "Ge", "Ge", "Ge", "Ge", "Ge", "Ge", "Ge", "Ge", "Ge", "Ge", "Ge", "Ge", "Ge", "Ge", "Ge", "Ge", "Ge", "Ge", "Ge", "Ge", "Ge", "Ge", "Ge", "Ge", "Ge", "Ge", "Ge", "Ge", "Ge", "Ge", "Ge", "Ge", "Ge", "Ge", "Ge", "Ge", "Ge", "Ge", "Ge", "Ge", "Ge", "Ge", "Ge", "Ge", "Ge", "Ge", "Ge", "Ge", "Ge", "Ge", "Ge", "Ge", "Ge", "Ge", "Ge", "Ge", "Ge", "Ge", "Ge", "Ge", "Ge", "Ge", "Ge", "Ge", "Ge", "Ge", "Ge", "Ge", "Ge", "Ge", "Ge", "Ge", "Ge", "Ge", "Ge", "Ge", "Ge", "Ge", "Ge", "Ge", "Ge", "Ge", "Ge", "Ge", "Ge", "Ge", "Ge", "Ge", "Ge", "Ge", "Ge", "Ge", "Ge", "Ni", "Bi", "Ni", "Bi", "Bi", "Ni", "Ni", "Bi", "Bi", "Bi", "Ni", "Ni", "Ni", "Bi", "Bi", "Bi", "Bi", "Bi", "Bi", "Ni", "Ni", "Ni", "Bi", "Bi", "Bi", "Bi", "Bi", "Bi", "Ni", "Ni", "Ni", "Bi", "Bi", "Bi", "Bi", "Bi", "Bi", "Ni", "Ni", "Ni", "Bi", "Bi", "Bi", "Bi", "Bi", "Bi", "Ni", "Ni", "Ni"], "cartesian_positions_angstrom": [[-9.246, -5.988, -14.825], [-4.568, -11.235, -14.807], [-5.883, -7.086, -14.839], [-7.29, -3.199, -14.792], [-7.88, -9.985, -14.69], [-2.64, -1.982, -14.622], [-7.899, -7.757, -13.144], [-6.705, -11.832, -13.057], [-1.379, -3.789, -13.093], [-3.871, -4.682, -12.763], [-5.253, -0.481, -12.694], [-10.303, -8.679, -12.596], [-9.842, -6.18, -12.178], [-5.811, -9.375, -12.175], [-7.381, -5.502, -11.901], [-3.45, -2.205, -11.933], [-0.877, -1.473, -11.881], [-8.284, -10.182, -11.85], [-5.136, -2.052, -10.076], [-2.648, -6.084, -10.024], [-5.312, -6.054, -9.931], [-9.442, -10.021, -9.854], [-6.88, -10.038, -9.737], [-2.594, -2.063, -9.726], [-5.886, -0.084, -8.641], [-5.838, -4.022, -8.627], [-10.081, -8.011, -8.548], [-2.058, -4.132, -8.552], [-6.083, -7.986, -8.533], [-2.112, -0.002, -8.497], [-7.962, -4.005, -7.255], [-7.986, -0.035, -7.238], [-4.052, -8.131, -7.111], [-8.078, -7.904, -7.084], [-3.975, -4.035, -7.022], [-4.042, 0.013, -6.992], [-8.018, -5.93, -5.68], [-8.027, -2.022, -5.755], [-4.024, -6.085, -5.683], [-4.011, -2.019, -5.634], [-8.038, -9.962, -5.679], [-4.005, -10.113, -5.699], [-6.02, -10.033, -4.257], [-6.02, -6.02, -4.257], [-10.033, -10.033, -4.257], [-2.007, -6.02, -4.257], [-2.007, -2.007, -4.257], [-6.02, -2.007, -4.257], [-6.02, -8.027, -2.838], [-6.02, -4.013, -2.838], [-10.033, -8.027, -2.838], [-2.007, -4.013, -2.838], [-2.007, 0.0, -2.838], [-6.02, 0.0, -2.838], [-4.013, -12.04, -1.419], [-4.013, -8.027, -1.419], [-8.027, -12.04, -1.419], [-8.027, -8.027, -1.419], [-8.027, -4.013, -1.419], [-4.013, -4.013, -1.419], [-4.013, -10.033, 0.0], [-4.013, -6.02, 0.0], [-8.027, -10.033, 0.0], [-8.027, -6.02, 0.0], [-8.027, -2.007, 0.0], [-4.013, -2.007, 0.0], [-6.02, -2.007, 1.419], [-10.033, -10.033, 1.419], [-2.007, -2.007, 1.419], [-6.02, -10.033, 1.419], [-6.02, -6.02, 1.419], [-2.007, -6.02, 1.419], [-6.02, 0.0, 2.838], [-10.033, -8.027, 2.838], [-2.007, 0.0, 2.838], [-6.02, -8.027, 2.838], [-6.02, -4.013, 2.838], [-2.007, -4.013, 2.838], [-4.013, -4.013, 4.257], [-8.027, -12.04, 4.257], [-8.027, -4.013, 4.257], [-4.013, -12.04, 4.257], [-4.013, -8.027, 4.257], [-8.027, -8.027, 4.257], [-3.987, -1.996, 5.688], [-8.026, -10.033, 5.683], [-8.059, -2.007, 5.689], [-4.009, -10.044, 5.676], [-4.012, -6.026, 5.682], [-8.04, -6.021, 5.69], [-6.022, -1.984, 7.047], [-6.021, -6.088, 7.092], [-10.036, -9.992, 7.101], [-6.012, -10.125, 7.102], [-2.02, -5.966, 7.138], [-2.01, -1.994, 7.194], [-6.003, -4.021, 8.401], [-10.032, -12.022, 8.472], [-6.019, -8.145, 8.509], [-10.056, -7.974, 8.55], [-2.055, -3.99, 8.652], [-2.002, -0.005, 8.684], [-7.943, -3.969, 9.896], [-8.032, -8.117, 9.937], [-4.039, -8.022, 9.982], [-4.149, -3.995, 10.03], [-4.104, 0.019, 10.03], [-11.932, -11.928, 10.038], [-7.342, -6.042, 11.021], [-7.287, -1.963, 11.201], [-4.866, -5.952, 11.392], [-4.725, -1.981, 11.419], [-8.572, -10.061, 11.473], [-11.188, -10.004, 11.499], [-4.354, -8.081, 12.305], [-5.85, -10.405, 13.168], [-6.125, -1.788, 13.354], [-8.668, -2.566, 13.51], [-7.518, -6.555, 13.663], [-4.927, -5.954, 13.723], [-3.427, -9.806, 13.847], [-4.232, -3.471, 14.118], [-9.423, -11.372, 14.119], [-2.792, -7.344, 14.418], [-7.995, -0.173, 14.548], [-5.449, -8.248, 14.646], [-6.7, -4.201, 14.662], [-6.755, -1.96, 16.122], [-2.101, -0.782, 16.273], [-7.467, -8.902, 16.322], [-8.784, -4.804, 16.377], [-4.203, -10.083, 16.341], [-5.467, -6.022, 16.398], [-6.286, -10.665, 18.062], [-7.618, -6.635, 18.081], [-0.906, -2.583, 18.055], [-8.827, -11.508, 17.926], [-10.176, -7.448, 17.897], [-3.436, -3.455, 17.923], [-0.251, -0.214, 19.174], [-5.632, -8.217, 19.176], [-6.967, -4.163, 19.173], [-2.821, -1.009, 19.047], [-8.173, -9.047, 19.033], [-9.513, -5.029, 19.066], [-7.118, -10.902, 20.767], [-8.42, -6.896, 20.78], [-1.77, -2.865, 20.777], [-4.985, -1.647, 20.899], [-10.344, -9.657, 20.885], [-3.634, -5.668, 20.88], [-9.263, -11.513, 22.59], [-2.583, -7.521, 22.599], [-3.915, -3.511, 22.594], [-7.798, -0.332, 22.49], [-5.155, -8.309, 22.519], [-6.474, -4.342, 22.519], [-3.282, -1.081, 23.76], [-8.604, -9.045, 23.735], [-1.943, -5.084, 23.717], [-5.82, -1.907, 23.588], [-11.167, -9.91, 23.591], [-4.476, -5.912, 23.586]]}}], "notes_on_the_results": {"notes": ["at hole barriers under 0.02 eV the Fermi level is inside r²SCAN's own valence band, whose holes may hold the barrier up", "in 1 of its 4 cells the two crystals have mixed, so the interface isn't abrupt: the barrier there is that of the mixed layer found, and not of the contact's own crystal and face, and the interface energy includes the heat of that reaction, as far as this thin cell and short search let it go"]}, "run_times": ["structure search with the learned potential PET-MAD, 5 runs (112 to 169 atoms): 460 to 828 s each on 16 vCPUs (AMD EPYC).", "r²SCAN relaxation in our DFT code, 3 runs (112 to 163 atoms): 128 to 344 s each on 16 vCPUs (AMD EPYC).", "r²SCAN single point in our DFT code (112 atoms): 905 s on 16 vCPUs (AMD EPYC).", "r²SCAN relaxation in our DFT code (169 atoms): 137 s on 60 vCPUs (AMD EPYC).", "r²SCAN single point in our DFT code, 3 runs (144 to 169 atoms): 116 to 378 s each on 60 vCPUs (Intel Xeon)."]}